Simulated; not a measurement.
{"formula": "K2PbNiF6", "space_group": "Pmmn", "property": "orbital make-up of the electronic states", "method": {"name": "r²SCAN+U (U = 2.4 eV on Ni), with Löwdin's projections of the states", "program": "our DFT code", "known_error": "In our tests on eleven compounds of Cr to Ni, VASP's U, which acts on other orbitals than our DFT code's, gave the d states 1 to 9 points more of the valence edge, in one made the lowest empty state another band's, and moved the d states' centre up by up to 0.4 eV and the anion's p down by up to 0.6 in the five where those were compared, while another choice of orbitals often changes a share by 10 to 60% of itself."}, "notes": ["Our DFT code projects the states on free atoms' orbitals, made orthogonal by Löwdin's method, and our own script averages over energy, so counts and shares are approximate.", "A shell's centre is the mean energy of the middle 80% of its filled states, over all its element's atoms, and its marks are the means around their 10% and 90% points. Its count includes its share of the bonds, so a formally empty shell has one too.", "What a shell has below the lowest energy that is counted, as in the 2s bands of N, O and F, is left out, so its count can be short.", "Energies are from the valence-band top, and states are counted down to −12 eV, or −17 for K 3p and Pb 6s. A shell may have gaps between its marks, so its centre is a mean and needn't be a level. Weight in a distant band can pull a mark far out, and the centre too.", "The U lowers the filled states of the shell that it acts on and raises the empty ones, so these figures depend on its size.", "The shares of the highest filled and the lowest empty state are means over any states that are degenerate with them. Those within 0.3 eV can differ, since a flatter band nearby can outweigh that state.", "The rest of the states lies in shells that aren't named, such as most elements' outer s, or in no orbital, as between the atoms. Most metals' empty p shells aren't projected on, so their neighbours' counts and shares take in part of that weight.", "These states are calculated without spin–orbit coupling, which would split Pb 6p.", "The remaining notes are on the crystal's structure and ground state.", "In our tests on five chlorides and bromides, the gap in r²SCAN with a U was up to 1.5 eV too narrow. We have tested no fluoride, whose gap may be several eV too narrow.", "With spin–orbit coupling a gap in r²SCAN+U is usually too narrow, so it needn't be nearer the real one than the gap without.", "r²SCAN+U can choose the wrong magnetic order, or give one to a crystal that really has none."], "caution": "The crystal's structure or ground state is in some doubt; see the notes after the results.", "structure": {"origin_choice": 2, "cell": {"a": 5.927, "b": 8.647, "c": 6.563}, "sites": [["K", "4e", 0.25, 0.0296, 0.1959], ["Pb", "2a", 0.25, 0.25, 0.7046], ["Ni", "2b", 0.25, 0.75, 0.7921], ["F", "4e", 0.25, 0.5181, 0.7965], ["F", "4f", 0.5034, 0.25, 0.4138], ["F", "4f", 0.5151, 0.25, 0.9829]], "relaxed_in": "r²SCAN+U (U = 2.4 eV on Ni)", "starting_structure": "a calculated one from the Alexandria database"}, "values": {"filled_shells": {"K 3p": {"electrons_per_atom": 6.0, "centre_eV": -11.96, "lower_mark_eV": -12.1, "upper_mark_eV": -11.9}, "Pb 6s": {"electrons_per_atom": 1.9, "centre_eV": -5.03, "lower_mark_eV": -7.4, "upper_mark_eV": -0.5}, "Pb 6p": {"electrons_per_atom": 0.7, "centre_eV": -4.06, "lower_mark_eV": -5.3, "upper_mark_eV": -2.0}, "Ni 3d": {"electrons_per_atom": 8.1, "centre_eV": -2.06, "lower_mark_eV": -4.8, "upper_mark_eV": -0.7}, "F 2p": {"electrons_per_atom": 5.7, "centre_eV": -3.18, "lower_mark_eV": -4.7, "upper_mark_eV": -1.8}}, "shares_within_0.3_eV_of_the_valence_band_top_percent": {"F 2p": 55, "Pb 6s": 22, "Ni 3d": 21, "Pb 6p": 1, "the rest": 2}, "shares_within_0.3_eV_of_the_conduction_band_bottom_percent": {"Ni 3d": 53, "Pb 6p": 31, "F 2p": 6, "the rest": 10}, "shares_of_the_highest_filled_state_percent": {"F 2p": 55, "Pb 6s": 22, "Ni 3d": 20, "Pb 6p": 1, "the rest": 1}, "shares_of_the_lowest_empty_state_percent": {"Pb 6p": 59, "Ni 3d": 13, "F 2p": 6, "the rest": 22}}, "ground_state": {"method": "r²SCAN+U", "program": "our DFT code", "energy_above_hull_meV_per_atom": 62, "magnetic_order": "antiferromagnetic"}, "notes_on_the_results": {"notes": ["The highest energy at which K 3p holds most of the states is −11.84 eV, and the next band begins 4.20 eV above that.", "The remaining notes are on the crystal's structure and ground state.", "The ground state's band edges weren't searched for again with spin–orbit coupling, so its gap with that may be too wide."]}, "run_times": {"this_property": ["Our DFT code, r²SCAN+U single point with density of states (40 atoms, 45 k-points, 350-point k-mesh for the density of states, spin-polarised): 3.2 min on 16 vCPUs (Intel Xeon)."]}}